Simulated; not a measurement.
{"formula": "SrBi4Cu3O12", "space_group": "Im-3", "property": "band gap", "method": {"name": "HSE06, without phonons or spin–orbit coupling", "program": "dft", "known_error": "In our tests HSE06 left no gap in two magnets that are measured to have one of about 1 eV or more."}, "notes": ["The calculation keeps the crystal's symmetry, so it could miss a gap that needs orbitals or charges to order, or atoms to pair.", "The remaining notes are on the crystal's structure and ground state.", "r²SCAN binds monovalent Cu in oxides too weakly against divalent Cu and the metal, by about 0.1 eV for each Cu atom in our test against measurement. So it makes Cu₂O unstable against CuO and Cu, though the real one is stable.", "Without a U, r²SCAN can turn an insulating oxide or halide with moments into a metal.", "r²SCAN can give a metal moments that are too large, or that the real one lacks, and can choose the wrong order."], "structure": {"cell": {"a": 8.117}, "sites": [["Sr", "2a", 0, 0, 0], ["Bi", "8c", 0.25, 0.25, 0.25], ["Cu", "6b", 0, 0.5, 0.5], ["O", "24g", 0, 0.158, 0.3193]], "relaxed_in": "r²SCAN", "starting_structure": "a calculated one from the Alexandria database"}, "values": {"band_gap_eV": 0.0, "sizes_of_the_largest_moments_within_atomic_spheres_μB": {"Cu": 0.69}}, "ground_state": {"method": "r²SCAN", "program": "dft", "energy_above_hull_meV_per_atom": 82, "band_gap_eV": 0.0, "band_gap_with_spin_orbit_eV": 0.0, "magnetic_order": "antiferromagnetic"}, "notes_on_the_results": {"notes": ["The valence and conduction bands overlap, by at least 0.07 eV."]}, "run_times": {"this_property": ["HSE06 single point with band energies, 2 runs (40 atoms, 32 k-points, bands at 1 k-point, spin-polarised): 51 to 70 s each on 32 vCPUs (AMD EPYC).", "PBEsol+U single point, 2 runs (40 atoms, 4 k-points, spin-polarised): 10 s each on 4 vCPUs (AMD EPYC).", "PBEsol+U search for the lowest filling of the orbitals (40 atoms, 4 k-points, spin-polarised, light settings): 2.7 min on 4 vCPUs (AMD EPYC).", "Together these used 77 vCPU-minutes."]}}